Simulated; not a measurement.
{"formula": "MoCoNi3", "space_group": "Cm", "property": "orbital make-up of the electronic states", "method": {"name": "r²SCAN, with Löwdin's projections of the states", "program": "our DFT code", "known_error": "In our tests on 61 crystals, our DFT code and VASP agreed within 0.05 eV on a centre and 1 point on a share nine times in ten, but another choice of orbitals often changes a share by 10 to 60% of itself, and typically moves a centre by 0.1 eV, or by 0.3 for an early metal's d and 0.7 for a metal's p."}, "notes": ["Our DFT code projects the states on free atoms' orbitals, made orthogonal by Löwdin's method, and our own script averages over energy, so counts and shares are approximate.", "A shell's centre is the mean energy of the middle 80% of its filled states, over all its element's atoms, and its marks are the means around their 10% and 90% points. Its count includes its share of the bonds, so a formally empty shell has one too.", "Energies are from the Fermi level, and states are counted down to −12 eV, or −17 for Mo 4d. A shell may have gaps between its marks, so its centre is a mean and needn't be a level. Weight in a distant band can pull a mark far out, and the centre too.", "Densities of states are of both spins, and are converged to about 5%, except beside narrow peaks and in dips. Those at the Fermi level are averaged over about 0.1 eV, so beside a steep edge they take in its tail.", "The rest of the states lies in shells that aren't named, such as most elements' outer s, or in no orbital, as between the atoms. Most metals' empty p shells aren't projected on, so their neighbours' counts and shares take in part of that weight.", "The remaining notes are on the crystal's structure and ground state.", "r²SCAN puts the magnetic metals Cr, Fe and Co too low in energy beside many of their compounds, so one that has been made can seem unstable, most of all where that element is among its competing phases.", "r²SCAN can give a metal moments that are too large, or that the real one lacks, and can choose the wrong order."], "caution": "The crystal's structure or ground state is in some doubt; see the notes after the results.", "values": {"filled_shells": {"Mo 4d": {"electrons_per_atom": 5.4, "centre_eV": -3.31, "lower_mark_eV": -5.3, "upper_mark_eV": -0.7}, "Co 3d": {"electrons_per_atom": 7.7, "centre_eV": -2.67, "lower_mark_eV": -4.6, "upper_mark_eV": -0.7}, "Ni 3d": {"electrons_per_atom": 8.8, "centre_eV": -2.22, "lower_mark_eV": -4.2, "upper_mark_eV": -0.7}}, "states_at_the_fermi_level_per_eV_per_atom": 0.83, "mean_states_per_eV_per_atom_in_ranges_from_the_fermi_level": {"−1.5 to 0 eV": 1.51, "−0.3 to 0 eV": 1.02, "0 to 0.3 eV": 0.81, "0 to 1.5 eV": 0.87}, "shares_at_the_fermi_level_percent": {"Ni 3d": 53, "Co 3d": 25, "Mo 4d": 16, "the rest": 7}, "states_at_the_fermi_level_per_eV_per_atom_of_its_element": {"Mo 4d": 0.64, "Co 3d": 1.04, "Ni 3d": 0.73}}, "structure": {"cell": {"a": 7.953, "b": 3.58, "c": 5.604, "beta": 134.12}, "sites": [["Mo", "2a", 0, 0, 0], ["Co", "2a", 0.4076, 0, 0.2137], ["Ni", "2a", 0.2031, 0, 0.6047], ["Ni", "2a", 0.6026, 0, 0.7986], ["Ni", "2a", 0.8006, 0, 0.4001]], "relaxed_in": "r²SCAN", "starting_structure": "a calculated one from the Alexandria database"}, "ground_state": {"method": "r²SCAN", "program": "our DFT code", "energy_above_hull_meV_per_atom": 66, "magnetic_order": "ferromagnetic", "kind_of_order_is_decided_in_this_method": false}, "notes_on_the_results": {"notes": ["Within 1.5 eV of the Fermi level the density of states, per eV and atom and averaged over about 0.1 eV, is highest (2.38) at the lower end of that range. Within 1.5 eV of the Fermi level it is lowest (0.49) at +0.40 eV.", "The remaining notes are on the crystal's structure and ground state.", "The magnetic order is undecided, since the lowest states are too close to rank with confidence."]}, "run_times": {"this_property": ["Our DFT code, r²SCAN single point with density of states (5 atoms, 12×12×12 k-mesh, 22×22×22 k-mesh for the density of states, spin-polarised): 3.3 min on 16 vCPUs (AMD EPYC)."]}}